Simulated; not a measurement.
{"subject": "A step of wet etching: the Si–N bond of SiF₃–N(SiH₃)₂, attacked in water by HF, with no further water molecules", "context": "The cluster is a free molecule that stands for one site of silicon nitride, with no lattice to hold it. The etchant is met in dilute HF. Clusters and etchants are crossed systematically, so this needn't be a workable etch, and one step's rate isn't a film's etch rate.", "cluster_smiles": "F[Si:1](F)(F)[N:2]([SiH3])[SiH3]", "etchant_smiles": "[FH:3]", "numbered_atoms": "1 is the centre, 2 leaves it, and 3 or an atom like it attacks. Protons on N, O, S and halogens are free to move, so the names are of the starting forms.", "total_charge": 0, "method": {"search": "A learned potential (OrbMol-v2), with a correction for the solvent that we fitted to DFT, searched at random for the complexes, intermediates and saddles, with protons passing directly or by way of the other molecules. It kept only paths on which the named etchant breaks the named bond, though a water may bind the centre too, and which leave the cluster's other bonds whole. So an attack by another of the molecules, on another bond or on a capping group may be faster. Most of that search ran on a quicker network that we taught to copy the potential, which then refined the lowest. All structures are closed shells, so no path by way of radicals, or of the solid's own electrons and holes, was searched.", "structures_and_vibrations": "B3LYP-D4 in PySCF, in a C-PCM continuum of water with SMD's radii (but at least 2 Å for metals), then converged the lowest candidates, followed each saddle downhill to both its ends by relaxations in short steps, and gave the vibrations, by differences of its forces. Its basis is def2-SVP on H to F, and def2-TZVP on heavier atoms without the main groups' f functions, with diffuse functions on N, chalcogens and halogens. Every structure, vibration and energy here is from DFT or beyond. ", "energies": "Final energies are single points by PySCF, in the def2-TZVPD basis with density fitting, in SMD's continuum of water at 25 °C, with SMD18's radii for Br and I and at least 2 Å for each metal. Elements past Kr have def2's scalar-relativistic core potentials, and there is no other relativity, no spin–orbit coupling and no counterpoise correction. The second continuum is C-PCM, with 1.2 times the van der Waals radii (1.32 Å for H, and at least 2.4 Å for metals) and no surface tensions. The values in a vacuum are on the same structures. There most ions with two or more negative charges don't bind their last electrons, which only the basis holds in. CCSD(T) is a composite estimate of its basis limit in a vacuum, with ωB97M-V's solvation energy added: Hartree–Fock in quadruple zeta, MP2's correlation extrapolated from triple and quadruple zeta (both by PySCF), and Psi4's DLPNO-CCSD(T) less its local MP2 in triple zeta, with its normal cut-offs, but for a tight one on pairs and looser ones on triples. The bases are jun-cc-pV(n+d)Z for H, B to F and Al to Cl, cc-pwCVnZ for the d block, and aug-cc-pwCVnZ less its highest diffuse shell for the heavier p block, with core potentials from Cu on. The d block's outer cores and the heavier p block's d shells are correlated, and other cores are frozen. On 14 small reactions of ours, the local approximation was 0.014 eV (0.6% of their mean size) from canonical CCSD(T) on average, and at most 0.04 eV (3%), and bound every complex a little too weakly.", "charges_and_bond_orders": "Charges, Wiberg's bond orders (both in intrinsic atomic orbitals) and frontier levels are ωB97M-V's in SMD. Atoms are numbered by their lines in that point's own structure, and angles are in degrees.", "free_energies": "A free energy adds to each method's energy the zero-point and thermal terms of a rigid rotor and harmonic oscillator, with Grimme's free-rotor entropy for soft modes, at 1 mol/L. Each state is the lowest arrangement that was found for it, with no symmetry number or entropy of conformers, so values are for one bond. Changes of conformer and of hydrogen bonds, the moves of protons away from an intermediate's centre or within the reactants' and products' complexes, and a metal's uptake of water are all taken to be fast.", "barriers_and_rates": "The barrier is the largest rise in free energy along the path, from the separate reactants, their complex, or any intermediate that is reached before that rise's top. B3LYP-D4, with estimated thermal terms, judges which minima off the path are so reached. But where such a minimum seemed deep enough to raise the barrier, and its way in lay within about 30 kJ/mol of that top, ωB97M-V at 25 °C settles it for all methods. Every method's barrier is along the path that is lowest by ωB97M-V, which needn't be its own lowest. Rates are Eyring's, with no tunnelling or recrossing. The continuum is that of pure water at 25 °C at every temperature, which is a rough stand-in for a hot or concentrated bath, and its own entropy is counted in the energy. Bringing molecules together costs a gas's entropy here, so a barrier from the separate reactants probably grows too fast with temperature, by roughly 15 kJ/mol in 100 K, and these rates give no reliable activation energy."}, "known_errors": "These calculations missed their check against measurements, in every method. On 31 measured rates of molecules in water, ωB97M-V's barriers are 13 kJ/mol (17%) off on average, which is over a hundredfold in rate. It orders 49 of 53 clearly different pairs of molecules' rates rightly, but its differences are about as far off as the measured ones are large. Against 19 etch rates of Si, Ge and their compounds, each taken as one site's barrier, it's 27 kJ/mol (30%) off, and orders only 16 of 21 clear pairs rightly, so it doesn't predict selectivities. Its 22 activation energies are 30 kJ/mol (51%) too low on average. No molecule tested an oxidation, fluoride's attack on Si, or any bond of Si or Ge but Si–O, and nothing tested HfO₂, ZrO₂, a low-k film or any III–V compound but AlN. For Si–N bonds, ωB97M-V's barriers are 38 kJ/mol (40%) too low on average against six etch rates of silicon nitride, and they wrongly make it faster than silica in dilute HF. In our own tests, three new searches in place of the one, with an earlier and less thorough way of following them up, moved 102 barriers by 4 kJ/mol (6%) on average, 13 of them by over 10, and by at most 26. Converging and vibrating the structures again in a triple-zeta basis on every atom moved 21 smaller cases' barriers by 1.2 kJ/mol (1.4%) on average, and by at most 4. The forces leave out the grid's response. Adding it, on a finer grid, moved 34 structures' free energies by 0.3 kJ/mol on average (0.4% of a typical barrier), and by at most 3.", "separate_reactants": {"about": "The zero of every level is the cluster alone at 1 mol/L, and the etchant together with its waters at 1 mol/L, each in the continuum.", "cluster": {"centre": "Si2", "centre's_charge": 2.08, "centre's_neighbours": [{"atoms": "Si2–N5", "group": "N(Si)(Si), which leaves", "length_ang": 1.675, "bond_order": 0.83, "charge": -1.36, "hydrogen_bonds_accepted": 0}, {"atoms": "Si2–F1", "group": "F", "length_ang": 1.591, "bond_order": 0.66, "charge": -0.56, "hydrogen_bonds_accepted": 0, "angle_from_the_leaving_atom": 114}, {"atoms": "Si2–F3", "group": "F", "length_ang": 1.592, "bond_order": 0.65, "charge": -0.56, "hydrogen_bonds_accepted": 0, "angle_from_the_leaving_atom": 110}, {"atoms": "Si2–F4", "group": "F", "length_ang": 1.592, "bond_order": 0.66, "charge": -0.56, "hydrogen_bonds_accepted": 0, "angle_from_the_leaving_atom": 114}], "highest_filled_eV": -10.519, "lowest_empty_eV": 0.73}, "etchant_with_its_waters": {"molecules": "HF", "highest_filled_eV": -14.328}}, "mechanism": "associative: the centre takes a new group, and the bond breaks afterwards", "lowest_path_found": [{"point": "the reactants' complex", "molecules": "Si₃H₆NF₃ + HF", "free_energy_at_25_C_kJ_per_mol": {"ωB97M-V": 24.1, "PBE0-D3(BJ)": 22.9, "r²SCAN-D4": 22.6, "LC-ωPBE-D3(BJ)": 25.4, "CCSD(T)": 24.2, "ωB97M-V in C-PCM": 24.9}, "energy_without_thermal_terms_by_ωB97M-V_kJ_per_mol": -7.2, "centre": "Si2", "centre's_charge": 2.08, "centre's_neighbours": [{"atoms": "Si2–N5", "group": "N(Si)(Si), which leaves", "length_ang": 1.671, "bond_order": 0.85, "charge": -1.36, "hydrogen_bonds_accepted": 0}, {"atoms": "Si2–F1", "group": "F", "length_ang": 1.605, "bond_order": 0.62, "charge": -0.55, "hydrogen_bonds_accepted": 1, "angle_from_the_leaving_atom": 114}, {"atoms": "Si2–F3", "group": "F", "length_ang": 1.588, "bond_order": 0.66, "charge": -0.56, "hydrogen_bonds_accepted": 0, "angle_from_the_leaving_atom": 111}, {"atoms": "Si2–F4", "group": "F", "length_ang": 1.588, "bond_order": 0.66, "charge": -0.56, "hydrogen_bonds_accepted": 0, "angle_from_the_leaving_atom": 115}], "imaginary_modes_counted_as_real_per_cm": ["20i"]}, {"point": "saddle 1", "what": "Between the two ends of its descents, Si2–F8 forms and H15 moves from F8 to N5.", "unstable_mode_per_cm": "810i", "that_mode_mostly_changes": ["F8–H15", "N5–H15"], "free_energy_at_25_C_kJ_per_mol": {"ωB97M-V": 96.1, "PBE0-D3(BJ)": 93.2, "r²SCAN-D4": 85.1, "LC-ωPBE-D3(BJ)": 94.1, "CCSD(T)": 107.8, "ωB97M-V in C-PCM": 99.4}, "energy_without_thermal_terms_by_ωB97M-V_kJ_per_mol": 63.2, "centre": "Si2", "centre's_charge": 2.07, "centre's_neighbours": [{"atoms": "Si2–N5", "group": "NH(Si)(Si), which leaves", "length_ang": 1.762, "bond_order": 0.65, "charge": -1.21, "hydrogen_bonds_accepted": 0}, {"atoms": "Si2–F1", "group": "F", "length_ang": 1.605, "bond_order": 0.63, "charge": -0.58, "hydrogen_bonds_accepted": 0, "angle_from_the_leaving_atom": 103}, {"atoms": "Si2–F3", "group": "F", "length_ang": 1.582, "bond_order": 0.68, "charge": -0.55, "hydrogen_bonds_accepted": 0, "angle_from_the_leaving_atom": 118}, {"atoms": "Si2–F4", "group": "F", "length_ang": 1.583, "bond_order": 0.67, "charge": -0.55, "hydrogen_bonds_accepted": 0, "angle_from_the_leaving_atom": 114}, {"atoms": "Si2–F8", "group": "F", "length_ang": 2.283, "bond_order": 0.18, "charge": -0.65, "hydrogen_bonds_accepted": 1, "angle_from_the_leaving_atom": 69}], "other_changing_bonds": [{"atoms": "N5–H15", "length_ang": 1.201, "bond_order": 0.51}, {"atoms": "F8–H15", "length_ang": 1.265, "bond_order": 0.29}]}, {"point": "intermediate 1", "what": "an adduct", "molecules": "Si₃H₇NF₄", "free_energy_at_25_C_kJ_per_mol": {"ωB97M-V": -23.3, "PBE0-D3(BJ)": -19.2, "r²SCAN-D4": -28.3, "LC-ωPBE-D3(BJ)": -22.7, "CCSD(T)": -16.8, "ωB97M-V in C-PCM": -18.5}, "energy_without_thermal_terms_by_ωB97M-V_kJ_per_mol": -73.4, "centre": "Si2", "centre's_charge": 2.06, "centre's_neighbours": [{"atoms": "Si2–N5", "group": "NH(Si)(Si), which leaves", "length_ang": 1.979, "bond_order": 0.44, "charge": -1.1, "hydrogen_bonds_accepted": 0}, {"atoms": "Si2–F1", "group": "F", "length_ang": 1.62, "bond_order": 0.6, "charge": -0.58, "hydrogen_bonds_accepted": 0, "angle_from_the_leaving_atom": 88}, {"atoms": "Si2–F3", "group": "F", "length_ang": 1.617, "bond_order": 0.61, "charge": -0.58, "hydrogen_bonds_accepted": 0, "angle_from_the_leaving_atom": 87}, {"atoms": "Si2–F4", "group": "F", "length_ang": 1.621, "bond_order": 0.6, "charge": -0.58, "hydrogen_bonds_accepted": 0, "angle_from_the_leaving_atom": 87}, {"atoms": "Si2–F8", "group": "F", "length_ang": 1.648, "bond_order": 0.59, "charge": -0.61, "hydrogen_bonds_accepted": 0, "angle_from_the_leaving_atom": 179}]}, {"point": "saddle 2", "what": "Between the two ends of its descents, Si2–N5 breaks.", "unstable_mode_per_cm": "81i", "that_mode_mostly_changes": ["Si2–N5"], "free_energy_at_25_C_kJ_per_mol": {"ωB97M-V": -15.9, "PBE0-D3(BJ)": -10.4, "r²SCAN-D4": -23.4, "LC-ωPBE-D3(BJ)": -7.8, "CCSD(T)": -12.9, "ωB97M-V in C-PCM": -13.9}, "energy_without_thermal_terms_by_ωB97M-V_kJ_per_mol": -56.4, "centre": "Si2", "centre's_charge": 2.17, "centre's_neighbours": [{"atoms": "Si2–N5", "group": "NH(Si)(Si), which leaves", "length_ang": 2.761, "bond_order": 0.1, "charge": -1.17, "hydrogen_bonds_accepted": 0}, {"atoms": "Si2–F1", "group": "F", "length_ang": 1.59, "bond_order": 0.66, "charge": -0.57, "hydrogen_bonds_accepted": 0, "angle_from_the_leaving_atom": 179}, {"atoms": "Si2–F3", "group": "F", "length_ang": 1.577, "bond_order": 0.67, "charge": -0.55, "hydrogen_bonds_accepted": 0, "angle_from_the_leaving_atom": 77}, {"atoms": "Si2–F4", "group": "F", "length_ang": 1.577, "bond_order": 0.67, "charge": -0.55, "hydrogen_bonds_accepted": 0, "angle_from_the_leaving_atom": 77}, {"atoms": "Si2–F8", "group": "F", "length_ang": 1.576, "bond_order": 0.67, "charge": -0.56, "hydrogen_bonds_accepted": 0, "angle_from_the_leaving_atom": 76}]}, {"point": "the products' complex", "molecules": "SiF₄ + Si₂H₇N", "free_energy_at_25_C_kJ_per_mol": {"ωB97M-V": -19.4, "PBE0-D3(BJ)": -14.8, "r²SCAN-D4": -27.4, "LC-ωPBE-D3(BJ)": -12.0, "CCSD(T)": -18.3, "ωB97M-V in C-PCM": -17.8}, "energy_without_thermal_terms_by_ωB97M-V_kJ_per_mol": -57.7, "centre": "Si2", "centre's_charge": 2.19, "centre's_neighbours": [{"atoms": "Si2–N5", "group": "NH(Si)(Si), which leaves", "length_ang": 3.09, "bond_order": 0.05, "charge": -1.18, "hydrogen_bonds_accepted": 0}, {"atoms": "Si2–F1", "group": "F", "length_ang": 1.572, "bond_order": 0.68, "charge": -0.55, "hydrogen_bonds_accepted": 0}, {"atoms": "Si2–F3", "group": "F", "length_ang": 1.572, "bond_order": 0.68, "charge": -0.55, "hydrogen_bonds_accepted": 0}, {"atoms": "Si2–F4", "group": "F", "length_ang": 1.579, "bond_order": 0.68, "charge": -0.56, "hydrogen_bonds_accepted": 0}, {"atoms": "Si2–F8", "group": "F", "length_ang": 1.572, "bond_order": 0.68, "charge": -0.55, "hydrogen_bonds_accepted": 0}]}], "barrier": {"at_25_C_kJ_per_mol": {"ωB97M-V": 96.1, "PBE0-D3(BJ)": 93.2, "r²SCAN-D4": 85.1, "LC-ωPBE-D3(BJ)": 94.1, "CCSD(T)": 107.8, "ωB97M-V in C-PCM": 99.4}, "range_over_the_methods_kJ_per_mol": 22.7, "that_range_as_percent_of_ωB97M-V's_barrier": 24, "by_ωB97M-V_it_runs": "from the separate reactants to saddle 1", "its_parts_by_ωB97M-V_kJ_per_mol": {"energy_in_a_vacuum": 78.1, "the_continuum": -14.9, "zero_point_energy": 0.3, "thermal_enthalpy": -2.5, "minus_T_times_entropy": 35.2}, "the_same_rise_by_the_structures'_B3LYP-D4_kJ_per_mol": 96.5}, "rates": [{"celsius": 25, "barrier_by_ωB97M-V_kJ_per_mol": 96.1, "log10_of_the_rate_per_second_with_1_mol_per_L_of_etchant": {"ωB97M-V": -4.1, "PBE0-D3(BJ)": -3.5, "r²SCAN-D4": -2.1, "LC-ωPBE-D3(BJ)": -3.7, "CCSD(T)": -6.1, "ωB97M-V in C-PCM": -4.6}, "log10_of_the_dilute_rate_constant_from_the_separate_reactants_by_ωB97M-V_L_per_mol_s": -4.1}, {"celsius": 80, "barrier_by_ωB97M-V_kJ_per_mol": 102.7, "log10_of_the_rate_per_second_with_1_mol_per_L_of_etchant": {"ωB97M-V": -2.3, "PBE0-D3(BJ)": -1.9, "r²SCAN-D4": -0.7, "LC-ωPBE-D3(BJ)": -2.0, "CCSD(T)": -4.0, "ωB97M-V in C-PCM": -2.8}}], "net_reaction": {"about": "That bond's reaction with the neutral reagent, between separate molecules in the continuum with no explicit water, each at 1 mol/L but for water, which is pure. Against eight measured equilibria, ωB97M-V's net reactions are 28 kJ/mol (109%) too favourable for the four in which HF replaces a borate's OH, and 6 (47%) off on average for the rest. Against the NBS tables (Wagman et al., J. Phys. Chem. Ref. Data 11, Suppl. 2, 1982), ωB97M-V in SMD hydrates a lone HF 14 kJ/mol (43%) too weakly, and a water 4 kJ/mol (16%) too strongly, which by itself makes the side with HF too high.", "smiles": "F + F[Si](F)(F)N([SiH3])[SiH3] >> F[Si](F)(F)F + [SiH3]N[SiH3]", "free_energy_at_25_C_kJ_per_mol": {"ωB97M-V": -50.0, "PBE0-D3(BJ)": -47.3, "r²SCAN-D4": -57.0, "LC-ωPBE-D3(BJ)": -43.2, "CCSD(T)": -53.4, "ωB97M-V in C-PCM": -51.4}, "energy_without_thermal_terms_by_ωB97M-V_kJ_per_mol": -40.1}, "starts_in_the_search": 21081, "series": ["Si–N(SiH₃)₂, with NH₂ or F on the centre, in which what changes is the number of F groups on the centre", "SiF₃ bound to N, in which what changes is the group that leaves", "SiF₃ bound to SiH₃ through a bridge, in which what changes is the bridge", "SiF₃–N(SiH₃)₂ with each etchant"], "structures_ang": {"the separate cluster": ["F -1.927 -1.935 0.408", "Si -1.650 -0.385 0.175", "F -2.467 0.034 -1.125", "F -2.358 0.335 1.406", "N -0.030 0.000 -0.006", "Si 1.137 -0.373 1.275", "Si 0.601 0.782 -1.466", "H 1.771 0.876 1.752", "H 2.174 -1.291 0.753", "H 0.373 -1.018 2.368", "H 2.046 0.982 -1.212", "H 0.401 -0.089 -2.646", "H -0.073 2.082 -1.682"], "the reactants' complex": ["F 1.644 -0.355 1.632", "Si 0.045 -0.433 1.504", "F -0.526 0.545 2.617", "F -0.299 -1.915 1.960", "N -0.524 -0.018 -0.012", "Si -1.606 1.365 -0.277", "Si -0.061 -0.960 -1.444", "F 3.764 0.219 0.009", "H -1.907 1.351 -1.726", "H -2.844 1.201 0.516", "H -0.928 2.624 0.102", "H 0.601 -0.071 -2.424", "H 0.874 -2.007 -0.971", "H -1.265 -1.569 -2.050", "H 3.031 0.024 0.564"], "saddle 1": ["F 1.057 -0.442 2.153", "Si 0.357 -1.272 0.972", "F -0.784 -2.030 1.765", "F 1.543 -2.196 0.475", "N -0.126 -0.023 -0.173", "Si -1.372 1.195 0.379", "Si 1.196 0.729 -1.191", "F -0.744 -2.175 -0.813", "H -2.222 1.464 -0.795", "H -2.109 0.561 1.488", "H -0.627 2.392 0.817", "H 2.239 1.216 -0.269", "H 0.529 1.829 -1.914", "H 1.686 -0.334 -2.087", "H -0.623 -0.915 -0.805"], "intermediate 1": ["F 1.873 -1.380 -0.563", "Si 0.660 -0.754 -1.436", "F 0.926 0.609 -2.265", "F -0.838 -1.355 -1.289", "N 0.235 0.385 0.125", "Si -1.390 1.213 0.000", "Si 0.452 -0.452 1.737", "F 0.994 -1.710 -2.736", "H -1.278 2.471 0.764", "H -1.676 1.462 -1.425", "H -2.366 0.293 0.615", "H -0.362 0.310 2.708", "H -0.062 -1.824 1.582", "H 1.883 -0.398 2.084", "H 0.948 1.131 0.099"], "saddle 2": ["F -1.846 0.348 -3.257", "Si -0.984 0.325 -1.921", "F -1.611 1.480 -1.050", "F -1.220 -1.126 -1.351", "N 0.541 0.293 0.380", "Si 1.437 -1.216 0.364", "Si -0.510 0.702 1.728", "F 0.484 0.613 -2.418", "H 2.695 -1.116 1.145", "H 0.559 -2.235 0.985", "H 1.770 -1.602 -1.026", "H -1.766 -0.073 1.607", "H 0.117 0.360 3.032", "H -0.783 2.155 1.686", "H 1.118 1.091 0.097"], "the products' complex": ["F -1.442 -0.182 1.626", "Si -0.880 1.282 1.744", "F -1.292 2.180 0.521", "F -1.545 1.922 3.026", "N 0.407 0.046 -0.779", "Si 1.799 -0.802 -0.161", "Si -0.945 -0.717 -1.565", "F 0.674 1.299 1.983", "H 2.391 -1.730 -1.163", "H 2.821 0.197 0.225", "H 1.400 -1.613 1.014", "H -1.081 -2.066 -0.965", "H -0.745 -0.865 -3.031", "H -2.186 0.064 -1.350", "H 0.624 0.985 -1.125"]}, "run_times": ["search by a learned potential (OrbMol-v2) plus a model of solvation, 2 runs (13 to 15 atoms): 105 to 984 s each on 16 vCPUs (AMD EPYC).", "convergence of saddles, with the descents to their ends, by B3LYP-D4 in C-PCM water, in PySCF, 2 runs (15 atoms): 186 to 304 s each on 8 vCPUs (AMD EPYC, Intel Xeon).", "relaxation of the lowest candidates by B3LYP-D4 in C-PCM water, in PySCF, 3 runs (15 atoms): 39 to 268 s each on 8 vCPUs (AMD EPYC, Intel Xeon).", "vibrations by B3LYP-D4 in C-PCM water, in PySCF, 6 runs (13 to 15 atoms): 154 to 251 s each on 16 vCPUs (AMD EPYC, Intel Xeon).", "relaxation of the lowest candidates by B3LYP-D4 in C-PCM water, in PySCF, 4 runs (2 to 13 atoms): 12 to 225 s each on 4 vCPUs (AMD EPYC, Intel Xeon).", "search by a learned potential (OrbMol-v2) plus a model of solvation, 3 runs (2 to 10 atoms): 11 to 133 s each on 4 vCPUs (AMD EPYC, Intel Xeon).", "vibrations by B3LYP-D4 in C-PCM water, in PySCF, 3 runs (2 to 10 atoms): 7 to 86 s each on 4 vCPUs (AMD EPYC).", "def2-TZVPD single points in PySCF, in four functionals in SMD water, and in ωB97M-V also in C-PCM and a vacuum, 9 runs (2 to 15 atoms): 11 to 338 s each on 4 vCPUs (AMD EPYC, Intel Xeon)."]}